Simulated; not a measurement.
{"series": "Reduction of Cr(VI) with 1 × L, at a net charge of −1, to Cr(III), with a proton for each electron", "what_changes": "the ligand L", "about": "These values are gathered from the members' own records, and the series may have further members that aren't given here. A pair of members is compared in the methods that have both. The methods disagree on it if two put it in opposite orders, each by more than any stated margin, and it's otherwise too close to tell if one is within that margin. Signs are counted likewise. A percentage is null where the mean size is within the margin. Agreement between methods doesn't show that they're right.", "quantities": [{"quantity": "standard potential against the hydrogen electrode, in V, with 12 outer waters", "methods_and_checks": ["Single points in def2-TZVPD and SMD water, with any CCSD(T) in a local approximation (DLPNO) and near its basis limit, on B3LYP-D4's structures and vibrations of the lowest forms that a learned potential proposed, at 25 °C. Any CCSD(T) has ωB97M-V's outer waters. All methods share their arrangements, which scatter by about 6 kJ/mol a solute, so small differences between members may be chance. Against 76 potentials that were measured, or follow from measured constants, ωB97M-V's values with 12 outer waters were 0.20 V off on average (34% of their mean size), with a mean error of +0.12. The other methods' average misses were: PBE0-D3(BJ) 0.19, r²SCAN-D4 0.31, CCSD(T) 0.08 (on 12). Between like-charged cases that differ only in the ion or the ligand, the 104 changes were off by 35% of their measured mean size, and 96% of the 83 of 0.2 V or more had the right sign. Within one oxidation state, the 46 changes were off by 14% of their measured mean size, and 100% of the 35 of 0.2 V or more had the right sign. The check of ωB97M-V, whose marks were 0.3 V, 50% and 85%, was passed."], "members": [{"member": "chloride", "note": "[CrO₃Cl]⁻ + 2 H₂O + 3 H⁺ + 3 e⁻ ⇌ [CrCl(OH)₃(H₂O)₂]⁻.", "ωB97M-V": 1.5, "PBE0-D3(BJ)": 1.32, "r²SCAN-D4": 0.83}, {"member": "fluoride", "note": "[CrO₃F]⁻ + 2 H₂O + 3 H⁺ + 3 e⁻ ⇌ [CrF(OH)₃(H₂O)₂]⁻.", "ωB97M-V": 1.51, "PBE0-D3(BJ)": 1.32, "r²SCAN-D4": 0.83}], "agreement": {"margin": 0.05, "all methods": {"on_each_member's_sign": {"agree": 2, "disagree": 0}, "on_each_pair's_order": {"agree": 0, "disagree": 0, "too_close_to_tell": 1}}, "PBE0-D3(BJ) against ωB97M-V": {"on_each_member's_sign": {"agree": 2, "disagree": 0}, "on_each_pair's_order": {"agree": 0, "disagree": 0, "too_close_to_tell": 1}, "mean_difference": -0.185, "mean_absolute_difference_as_percent_of_the_mean_size": 12.3, "mean_absolute_difference_in_changes_between_members_as_percent_of_their_mean_size": null}, "r²SCAN-D4 against ωB97M-V": {"on_each_member's_sign": {"agree": 2, "disagree": 0}, "on_each_pair's_order": {"agree": 0, "disagree": 0, "too_close_to_tell": 1}, "mean_difference": -0.675, "mean_absolute_difference_as_percent_of_the_mean_size": 44.9, "mean_absolute_difference_in_changes_between_members_as_percent_of_their_mean_size": null}}}, {"quantity": "standard potential against the hydrogen electrode, in V, with no outer waters", "methods_and_checks": ["Single points in def2-TZVPD and SMD water, with any CCSD(T) in a local approximation (DLPNO) and near its basis limit, on B3LYP-D4's structures and vibrations of the lowest forms that a learned potential proposed, at 25 °C. Each species' form was chosen by ωB97M-V, allowing for outer waters, and so needn't be its lowest without them, or in another method. Against 76 potentials that were measured, or follow from measured constants, ωB97M-V's values with no outer waters were 0.47 V off on average (83% of their mean size), with a mean error of +0.43. The other methods' average misses were: PBE0-D3(BJ) 0.36, r²SCAN-D4 0.27, LC-ωPBE-D3(BJ) 0.44, CCSD(T) 0.29 (on 12). Between like-charged cases that differ only in the ion or the ligand, the 104 changes were off by 29% of their measured mean size, and 99% of the 83 of 0.2 V or more had the right sign. Within one oxidation state, the 46 changes were off by 18% of their measured mean size, and 100% of the 35 of 0.2 V or more had the right sign. The check of ωB97M-V, whose marks were 0.3 V, 50% and 85%, was missed."], "members": [{"member": "chloride", "note": "[CrO₃Cl]⁻ + 2 H₂O + 3 H⁺ + 3 e⁻ ⇌ [CrCl(OH)₃(H₂O)₂]⁻.", "ωB97M-V": 1.17, "PBE0-D3(BJ)": 0.98, "r²SCAN-D4": 0.49, "LC-ωPBE-D3(BJ)": 1.07}, {"member": "fluoride", "note": "[CrO₃F]⁻ + 2 H₂O + 3 H⁺ + 3 e⁻ ⇌ [CrF(OH)₃(H₂O)₂]⁻.", "ωB97M-V": 1.15, "PBE0-D3(BJ)": 0.96, "r²SCAN-D4": 0.45, "LC-ωPBE-D3(BJ)": 1.04}], "agreement": {"margin": 0.05, "all methods": {"on_each_member's_sign": {"agree": 2, "disagree": 0}, "on_each_pair's_order": {"agree": 0, "disagree": 0, "too_close_to_tell": 1}}, "PBE0-D3(BJ) against ωB97M-V": {"on_each_member's_sign": {"agree": 2, "disagree": 0}, "on_each_pair's_order": {"agree": 0, "disagree": 0, "too_close_to_tell": 1}, "mean_difference": -0.19, "mean_absolute_difference_as_percent_of_the_mean_size": 16.4, "mean_absolute_difference_in_changes_between_members_as_percent_of_their_mean_size": null}, "r²SCAN-D4 against ωB97M-V": {"on_each_member's_sign": {"agree": 2, "disagree": 0}, "on_each_pair's_order": {"agree": 0, "disagree": 0, "too_close_to_tell": 1}, "mean_difference": -0.69, "mean_absolute_difference_as_percent_of_the_mean_size": 59.5, "mean_absolute_difference_in_changes_between_members_as_percent_of_their_mean_size": null}, "LC-ωPBE-D3(BJ) against ωB97M-V": {"on_each_member's_sign": {"agree": 2, "disagree": 0}, "on_each_pair's_order": {"agree": 0, "disagree": 0, "too_close_to_tell": 1}, "mean_difference": -0.105, "mean_absolute_difference_as_percent_of_the_mean_size": 9.1, "mean_absolute_difference_in_changes_between_members_as_percent_of_their_mean_size": null}}}]}